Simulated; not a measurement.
{"formula": "BiSbTeSe2", "space_group": "R3m", "property": "relaxed structure and formation energy", "method": {"name": "r²SCAN+rVV10", "program": "dft", "known_error": "On layered crystals in our tests, it missed measured formation enthalpies by 0.08 eV per atom and volumes by 1.9% on average. Its competing phases and elements may have used any of our builds. Put on one zero, their energies agreed within 0.13 meV per atom in nine of ten, but about one magnetic run in fifty ended in another state."}, "notes": ["A learned potential took the relaxation's first steps, and DFT finished it. No distortion of lower symmetry was looked for, except any that an order of spins or orbitals brings, so the crystal may be unstable against one.", "The hull is built from a list of measured and predicted phases of these elements, in the same method. Most of those were relaxed by a learned potential and then loosely by DFT, which in a few left the potential's cell as it was.", "Without spin–orbit coupling, which lowers free atoms of Tl, Pb, Bi and Po, the cohesive energy is too high.", "A label such as Se1 counts that element's sites, in the structure's order.", "Our list of phases has no other structure of this formula, so none was compared.", "Without spin–orbit coupling, the gap in r²SCAN+rVV10 of a compound of Pb, Bi or Po can be far wider than the real one, as it is in PbTe and Bi₂Te₃.", "With spin–orbit coupling a gap in r²SCAN+rVV10 is usually too narrow, so it needn't be nearer the real one than the gap without."], "caution": "Some of these results are doubtful; see the notes after them.", "structure": {"cell": {"a": 4.174, "c": 29.811}, "sites": [["Bi", "3a", 0, 0, 0], ["Sb", "3a", 0, 0, 0.2084], ["Te", "3a", 0, 0, 0.817], ["Se", "3a", 0, 0, 0.3854], ["Se", "3a", 0, 0, 0.6035]], "relaxed_in": "r²SCAN+rVV10", "before_relaxation": {"source": "a calculated one, made by putting other elements into a structure from the Materials Project or the Crystallography Open Database and relaxing it with the learned potential PET-OMat", "space_group": "R3m", "cell": {"a": 4.245, "c": 30.611}, "sites": [["Bi", "3a", 0, 0, 0], ["Sb", "3a", 0, 0, 0.2125], ["Te", "3a", 0, 0, 0.8232], ["Se", "3a", 0, 0, 0.3838], ["Se", "3a", 0, 0, 0.6046]]}}, "values": {"formation_energy_eV_per_atom": -0.319, "energy_above_hull_meV_per_atom": 0, "cohesive_energy_eV_per_atom": 2.97, "band_gap_eV": 0.58, "gap_is_direct": true, "least_direct_gap_eV": 0.58, "density_g_per_cm3": 6.83, "volume_Å3_per_atom": 29.98, "magnetic_order": "none", "formation_energy_with_spin_orbit_eV_per_atom": -0.265, "band_gap_with_spin_orbit_eV": 0.0, "states_at_fermi_level_with_spin_orbit_per_eV_per_atom": null, "dimensions_of_bonding": 2, "is_polar": true, "nearest_neighbours_Å": {"Bi–Se": 2.87, "Sb–Te": 2.97, "Sb–Se": 3.03}, "neighbours": {"Bi": "6 Se (3 at 2.87 and 3 at 3.06 Å) [BiSe₆ octahedron, angles 86 to 93°]", "Sb": "3 Te at 2.97 Å and 3 Se at 3.03 Å [SbTe₃Se₃ octahedron]", "Te": "3 Sb at 2.97 Å", "Se1": "3 Bi at 2.87 Å", "Se2": "3 Sb at 3.03 Å and 3 Bi at 3.06 Å"}, "lowest_mixture_of_other_formulas": [{"formula": "Bi2Se3", "space_group": "R-3m", "share_of_atoms": 0.5, "formation_energy_eV_per_atom": -0.439, "structure_is_from": "the Materials Project"}, {"formula": "Sb2Te2Se", "space_group": "R-3m", "share_of_atoms": 0.5, "formation_energy_eV_per_atom": -0.194, "structure_is_from": "the Materials Project"}], "energy_above_that_mixture_meV_per_atom": -3}, "measured": ["Measured on BiSbTeSe2 (phase not stated): band gap 0.3 eV (single crystal, approximate, bulk gap of topological insulator).", "Measured on BiSbTeSe2 (alloy, R-3m): band gap 0.16 eV (300 K, onset of infrared transmittance).", "Measured on BiSbTeSe2 (alloy, R-3m): band gap 0.26 eV (5 K, onset of infrared transmittance).", "Measured on BiSbTeSe2 (tetradymite solid solution, R-3m): band gap 0.3 eV (77 K, scanning tunneling spectroscopy)."], "notes_on_the_results": {"notes": ["The values with spin–orbit coupling rest on a further run, with no atom moved. All the others leave it out. In our tests on four compounds of Pb, formation energies lay 0.12 eV per atom below measured enthalpies on average without the coupling, and 0.03 below with it. Its states at the Fermi level have no value with spin–orbit coupling, since the mesh of k-points doesn't resolve so few.", "With a gap as narrow as this crystal's, r²SCAN+rVV10 can put the wrong valley lowest, as it does in Ge.", "Through its 6 Se, Bi shares edges with 6 Bi and 3 Sb, and corners with 3 Sb. Through its 3 Te and 3 Se, Sb shares edges with 3 Bi and 6 Sb, and corners with 3 Bi.", "The strongest bonds, judged by their lengths, form layers, and the shortest contact between those is Te–Se at 3.79 Å.", "The formation energy is relative to rhombohedral Bi, rhombohedral Sb, trigonal Te and trigonal Se.", "The relaxed crystal is itself among the listed phases, one from our own calculations.", "No moments survive from a start with parallel spins.", "The band gap is direct, at Γ.", "With spin–orbit coupling any gap is at most 0.01 eV."]}, "run_times": {"relaxation_and_ground_state": ["r²SCAN+rVV10 single point, 2 runs (5 atoms, 100 k-points): 6 s and 11 s (spin-polarised) on 4 vCPUs (AMD EPYC).", "r²SCAN+rVV10 relaxation (5 atoms, 121 k-points, 8 steps): 24 s on 4 vCPUs (AMD EPYC).", "r²SCAN+rVV10 relaxation (5 atoms, 338 k-points, 6 steps): 8 s on 16 vCPUs (AMD EPYC).", "r²SCAN+rVV10 single point with band energies, 2 runs (5 atoms, 200 k-points): 8 s (bands at 3 k-points) and 17 s (bands at 88 k-points) on 4 vCPUs (AMD EPYC).", "r²SCAN+rVV10+SOC single point with band energies (5 atoms, 100 k-points, bands at 9 k-points): 13 s on 4 vCPUs (AMD EPYC).", "r²SCAN+rVV10+SOC single point with band energies (5 atoms, 100 k-points, with a search for the band edges over many further k-points): 22 s on 16 vCPUs (Intel Xeon).", "r²SCAN+rVV10+SOC single point with density of states (5 atoms, 121 k-points, 968-point k-mesh for the density of states): 18 s on 16 vCPUs (AMD EPYC).", "Together these used 18 vCPU-minutes."]}}